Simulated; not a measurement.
{"formula": "YCrO4", "space_group": "I4_1/amd", "property": "relaxed structure and ground state", "method": {"name": "PBE0", "program": "dft", "in_general": "The crystal is relaxed with density functional theory in a plane-wave PAW code, using PBE0, a hybrid functional with a quarter of exact exchange, with spin. DFT starts from a learned potential's guess (PET-MAD or PET-OMat) where that lies near the starting structure, and from the starting structure too where the guess goes far. A few collinear magnetic orders are tried wherever a moment survives, and the relaxation keeps the starting symmetry unless such an order lowers it. All this is at 0 K, for perfectly ordered crystals, without zero-point energy, spin–orbit coupling, a Hubbard U or long-range dispersion forces. Here r²SCAN relaxes each crystal first and searches its magnetic orders. PBE0 then relaxes it again on a coarser k-mesh, and its energy is corrected to the usual mesh by the change that r²SCAN shows between the two. In HSE06, where we tested it, that leaves an error of about 2 meV per atom in an insulator, and up to 20 in a metal. Where both functionals give a crystal no moments and a gap of over 0.15 eV, and r²SCAN shows that the coarser mesh displaces its structure, that is corrected in the same way."}, "caution": "Some of these results are doubtful; see the notes after them.", "values": {"volume_Å3_per_atom": 13.09, "density_g_per_cm3": 4.33, "formation_energy_eV_per_atom": -2.596, "band_gap_eV": 3.02, "least_direct_gap_eV": 3.11, "magnetic_order": "antiferromagnetic", "net_spin_moment_μB_per_formula_unit": 0.0, "largest_atomic_spin_moment_μB": 0.76}, "structure": {"origin_choice": 2, "cell": {"a": 7.11, "c": 6.216}, "sites": [["Y", "4a", 0, 0.75, 0.125], ["Cr", "4b", 0, 0.25, 0.375], ["O", "16h", 0, 0.0685, 0.202]], "relaxed_in": "PBE0", "starting_structure": "a measured one from the Crystallography Open Database", "before_relaxation": {"space_group": "I4_1/amd", "origin_choice": 2, "cell": {"a": 7.112, "c": 6.251}, "sites": [["Y", "4a", 0, 0.75, 0.125], ["Cr", "4b", 0, 0.25, 0.375], ["O", "16h", 0, 0.068, 0.207]]}}, "measured": ["Measured at an unlisted temperature: a = 7.112 Å and c = 6.251 Å (Comptes Rendus Hebdomadaires des Seances de l'Academie des Sciences 259, 411, 1964; COD 1008143). The relaxed volume is 0.6% smaller. In the measured cell, the relaxed fractional coordinates put every atom within 0.04 Å of its measured place."], "notes_on_the_results": {"notes": ["Relaxed YCrO₄: space group I4_1/amd, 12 atoms in the primitive cell, 13.09 Å³ per atom, 4.33 g/cm³", "Neighbours: Y has 8 O (4 at 2.31 and 4 at 2.41 Å) [distorted YO₈ triangular dodecahedron]. Cr has 4 O at 1.68 Å [CrO₄ tetrahedron, angles 100 to 114°]. O has 1 Cr at 1.68 Å and 2 Y at 2.31 and 2.41 Å. The shortest Y–Cr distance is 3.11 Å, Y–Y 3.88 Å and Cr–Cr 3.88 Å.", "Formation energy: −2.596 eV per atom, from hcp Y (space group P6_3/mmc, ferromagnetic in the lowest state that our search found in PBE0, unlike the real metal), antiferromagnetic bcc Cr (space group Im-3m) and O₂ molecules.", "Magnetism: antiferromagnetic, with no net moment. Spins are opposed in 1/4 of the Cr–Cr pairs at 3.88 Å. The spins form (101) layers 1.2 to 3.5 Å apart, two up and two down. The moments within atomic spheres, whose radii are about 0.4 of each atom's shortest bond and so grow with it, are Cr ±0.76 μB. r²SCAN searched the magnetic orders from 16 collinear starts, and its best with opposed spins was then relaxed in PBE0, as were parallel spins. In PBE0 it lies 3.3 meV per Cr below them. In r²SCAN itself, the best order with opposed spins lies 16.3 meV per Cr above parallel spins.", "This state shifts atoms by up to 0.05 Å, which is averaged out in the structure above.", "r²SCAN had relaxed the crystal to 13.17 Å³ per atom.", "The first relaxation, in r²SCAN, ended with no gap, so PBE0 was also started from the starting structure. That start ended within 4 meV per atom of the first, which is too near to rank them on these k-meshes. The first one's result is given.", "Band gap (PBE0): 3.02 eV, indirect. The least direct gap is 3.11 eV. That is in the zone of the magnetic cell, which is twice as large as the crystal's primitive cell and folds its bands. On this structure r²SCAN's gap is 0.37 eV, and its least direct gap is 0.41 eV."]}, "run_times": {"this_calculation": ["r²SCAN single point, 31 runs: from 4 s (12 atoms, 5×5×5 k-mesh, light settings) to 28 s (24 atoms, 54 k-points, spin-polarised, light settings) on 4 vCPUs, summing to 5.9 min.", "r²SCAN single point, 18 runs (spin-polarised): from 8 s (24 atoms, 64 k-points, light settings) to 3.9 min (24 atoms, 288 k-points) on 16 vCPUs, summing to 10 min.", "r²SCAN relaxation, 2 runs (12 atoms, 256 k-points, spin-polarised): 11 s (7 steps) and 19 s (8 steps) on 16 vCPUs.", "r²SCAN+U single point, 21 runs: from 5 s (12 atoms, 72 k-points, light settings) to 35 s (24 atoms, 36 k-points, spin-polarised, light settings) on 4 vCPUs, summing to 4.7 min.", "r²SCAN+U single point, 8 runs (24 atoms, spin-polarised): from 11 s (48 k-points, light settings) to 36 s (128 k-points) on 16 vCPUs, summing to 2.8 min.", "r²SCAN+U search for the lowest filling of the orbitals, 4 runs (12 atoms, 3×3×3 k-mesh, spin-polarised, light settings): 7 s to 2.4 min each on 4 vCPUs, summing to 4.2 min.", "PBE0 single point, 5 runs (spin-polarised): from 36 s (12 atoms, 128 k-points) to 1.8 min (24 atoms, 30 k-points) on 16 vCPUs, summing to 5.4 min.", "PBE0 single point, 2 runs (24 atoms, 64 k-points, spin-polarised): 42 to 83 s each on 32 vCPUs (AMD EPYC).", "PBEsol+U single point, 10 runs (spin-polarised): from 4 s (12 atoms, 3×3×3 k-mesh) to 16 s (24 atoms, 9 k-points) on 4 vCPUs, summing to 85 s.", "PBEsol+U search for the lowest filling of the orbitals, 4 runs (spin-polarised, light settings): from 81 s (12 atoms, 3×3×3 k-mesh) to 2.5 min (24 atoms, 9 k-points) on 4 vCPUs, summing to 6.9 min.", "PBE0 single point, 4 runs (12 atoms, 128 k-points, spin-polarised): 70 s to 3.3 min each on 16 vCPUs, summing to 7.5 min.", "PBE0 single point, 2 runs (24 atoms, 64 k-points, spin-polarised): 9.8 to 12 min each on 32 vCPUs (AMD EPYC).", "PBE0 relaxation, 2 runs (12 atoms, 128 k-points, spin-polarised): 17 min (7 steps) and 29 min (8 steps) on 16 vCPUs (Intel Xeon).", "PBE0 relaxation, 2 runs (24 atoms, 64 k-points, spin-polarised): 49 min (6 steps) and 53 min (7 steps) on 32 vCPUs (AMD EPYC).", "r²SCAN+U single point (12 atoms, 72 k-points, light settings): 7 s on 4 vCPUs (Intel Xeon).", "r²SCAN single point with band energies, 2 runs (24 atoms, 288 k-points, spin-polarised): 2.8 min (bands at 33 k-points) and 2.8 min (bands at 135 k-points) on 16 vCPUs (Intel Xeon).", "PBE0 single point with band energies (24 atoms, 30 k-points, bands at 3 k-points, spin-polarised): 1.9 min on 16 vCPUs (AMD EPYC).", "Together these used 90 vCPU-hours."]}}